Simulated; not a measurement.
{"formula": "Ag3SbSe2S2", "space_group": "C2", "property": "point defect", "of": {"defect": "Se on S's site"}, "method": {"name": "DD-RSH-CAM supercell at one k-point, with the atoms held where r²SCAN+rVV10 left them after a search in PBEsol, and corrected for its size", "program": "VASP 6.6.1, with our DFT code for the band gap and the permittivities, and pydefect 0.10.1 for the correction"}, "notes": ["Charges from +2 to −2 were calculated, in a supercell of 48 atoms whose images lie 10.7 Å apart. There, at one mean-value k-point, away from Γ, VASP relaxed 18 defect structures with PBEsol, and then, with r²SCAN+rVV10, the best at each charge that the defect held. A relaxation stops, often at its first step in the second functional, once it is predicted to gain under 4 meV more in the first or 8 meV in the second, and that gain is counted. One that runs out of steps may have up to 50 meV left. The size correction (after Kumagai and Oba) uses a static permittivity of 10.7 to 14.6 by axis.", "An electron that might trap itself beside it wasn't sought. Only the nearest neighbours are listed, so longer bonds may be left out.", "The remaining notes are on the crystal's structure and ground state.", "r²SCAN+rVV10 puts Cu's and Ag's filled d levels too high, so such a compound's gap is typically 0.6 to 1.1 eV too narrow, and can close."], "caution": "The crystal's structure or ground state is in some doubt; see the notes after the results.", "values": {"host_band_gap_eV": 1.26, "stable_charges": [0], "transition_levels": []}, "structure": {"cell": {"a": 12.639, "b": 5.698, "c": 6.149, "beta": 118.61}, "sites": [["Ag", "2a", 0, 0, 0], ["Ag", "4c", 0.2191, 0.3434, 0.2694], ["Sb", "2b", 0, 0.4438, 0.5], ["Se", "4c", 0.1435, 0.169, 0.8354], ["S", "4c", 0.1099, 0.6717, 0.3511]], "relaxed_in": "r²SCAN+rVV10", "starting_structure": "a calculated one from the Open Quantum Materials Database"}, "ground_state": {"method": "r²SCAN+rVV10", "program": "our DFT code", "energy_above_hull_meV_per_atom": 42, "magnetic_order": "none"}, "notes_on_the_results": {"notes": ["VASP then ran DD-RSH-CAM on one of the defect's structures and on the perfect cell, with the atoms held. Those are the states that were stable in r²SCAN or might become so, and the hybrid hasn't tested any other charge. The valence-band top is the perfect cell's highest level, moved by r²SCAN's step from its k-point to the true top, and the gap of 1.3 eV is DD-RSH-CAM's by our DFT code. These values leave out spin–orbit coupling, which hardly changes the ground state's gap. DD-RSH-CAM's share of exact exchange falls from 100% at short range to 10% at long range, which is the inverse of the crystal's electronic permittivity, and is half way between at 0.4 Å.", "The defect is neutral at every Fermi level, with no level found in the gap. No positive state was found to be stable in the gap. No negative state was found to be stable in the gap.", "Counting from the valence-band top, the study from r²SCAN+rVV10's energies, in HSE06's gap of 1.1 eV, has no level in the gap.", "At a charge of 0, it has 1 Sb at 2.52 Å and 3 Ag at 2.60 to 2.76 Å, where S had 1 Sb at 2.38 Å and 3 Ag at 2.50 to 2.69 Å.", "The remaining notes are on the crystal's structure and ground state.", "The crystal's relaxation moved far from the starting structure."], "on_the_method": {"known_error": "This sort of defect wasn't checked systematically, but donors' levels deeper than 0.1 eV were 0.4 eV from measured ones on average, and anion vacancies' 0.2 eV."}}, "run_times": {"this_property": ["Our DFT code, r²SCAN DFPT permittivity and Born charges with their ground state (8 atoms, 200 k-points, further k-points of its own for the field's response): 76 s on 16 vCPUs (AMD EPYC).", "Our DFT code, RPA@r²SCAN dielectric matrix at one q-point with its ground state (8 atoms, 4 k-points, 811 empty bands, 150 eV screening cutoff): 19 s on 16 vCPUs (AMD EPYC).", "Our DFT code, DD-RSH-CAM single point (8 atoms, 75 k-points): 95 s on 16 vCPUs (AMD EPYC).", "Our DFT code, DD-RSH-CAM's screened stand-in single point with band energies (8 atoms, 75 k-points, bands at 2 k-points): 2.2 min on 16 vCPUs (AMD EPYC).", "Our DFT code, r²SCAN single point, 2 runs (8 atoms): 22 s (200 k-points) and 46 s (48 k-points) on 4 vCPUs.", "Our DFT code, r²SCAN single point with band energies (8 atoms, 120 k-points, bands at 172 k-points): 19 s on 16 vCPUs (AMD EPYC).", "Our DFT code, r²SCAN single point with band energies (8 atoms, 120 k-points, bands at 5 k-points): 25 s on 4 vCPUs (AMD EPYC).", "Our DFT code, HSE06 single point with band energies (8 atoms, 75 k-points, bands at 2 k-points): 96 s on 16 vCPUs (AMD EPYC).", "Our DFT code, r²SCAN single point with band energies (8 atoms, 5×5×5 k-mesh, bands at 4 k-points): 16 s on 4 vCPUs (AMD EPYC).", "Our DFT code, r²SCAN DFPT Γ-point phonons, permittivity and Born charges with their ground state (8 atoms, 200 k-points, further k-points of its own for the field's response): 2.3 min on 16 vCPUs (AMD EPYC).", "pydefect, finite-size charge corrections, 17 runs: 2 to 3 s each on 4 vCPUs (AMD EPYC), summing to 37 s.", "Its runs, timed or not, include those on the perfect crystal, and the semilocal search for the defect's structures."]}}